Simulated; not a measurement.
{"step": "SiH2N(CH3)2* → SiHN(CH3)2* + H*", "face": "NiSi(010)", "about": "Part of a network of reactions for the thermal atomic layer deposition of NiSi on itself. The slab was cut from the crystal at rev-vdW-DF2's lattice (a = 5.156, b = 3.364, c = 5.600 Å), and is 6.7 Å thick, with its lowest 40% of atoms held and Ni and Si outermost. In rev-vdW-DF2 its surface energy is 16% above that of the lowest face that was tried, (111), at chemical potentials midway between those of the film's equilibria with its two neighbouring solids. In rev-vdW-DF2's tests of this slab with Cl, CO and an adatom, a finer k-mesh than the energies' moved an energy of adsorption by up to 0.01 eV (0.9%), a wider cell (where the site was the same) by 0.05 eV (3.9%), and more held layers by 0.03 eV (2.3%), where the percentages are of those energies' mean size. Large adsorbates in the wide cell also shift the top atoms sideways, by up to 0.5 Å, which those tests don't cover. ", "method": "Plane-wave PAW DFT in our DFT code. rev-vdW-DF2 made the structures and vibrations, from starts that learned potentials proposed, and r²SCAN+rVV10, optB88-vdW and RPBE are single points on those structures. optB88-vdW is close kin to rev-vdW-DF2, so their agreement shows little, and RPBE has no dispersion, so it binds large fragments too weakly. A star marks what is adsorbed. Each fragment is alone in its cell on a clean face, where a film that grows is crowded and rough. Energies are electronic, with no zero-point energy unless they say so. The slab is Ni40Si40, with its lowest 32 atoms held, in a cell of 1.16 nm² by 22.5 Å, with a dipole correction. Its k-mesh is 2×2 shifted for structures and 3×3 shifted for energies, which are extrapolated from a Gaussian smearing of 0.2 eV. Each energy had a search for lower electronic states. rev-vdW-DF2's also tested for a magnet, and the other methods have spin only where it found one. Wavenumbers are with the slab held still, so by the reduced mass the stretch of a bond to one of its atoms is too low, by up to about half where that atom is much the lighter. Reactants and products are each at their lowest found, and apart, from runs that aren't among those timed here. Atoms count as bonded within 1.22 times the sum of their covalent radii plus 0.1 Å, and hollows of different stacking aren't told apart.", "search": "The learned potential PET-MAD began 18 scans and 40 guesses with the bonds half made, and refined the lowest, which it also tried at 24 other places. Another learned potential climbed from 32 copies of the lowest tops. DFT tried 4 of the lowest paths, and a lower one may exist. Moves between sites and conformers are taken to be faster than the step. One calculator jumped between all these structures, which is the likely cause of any warning on its trajectory's energy.", "known_errors": ["Against 15 barriers of small molecules on Ru, Rh, Ir and NiAl, derived from measurements (three are those of functionals that match molecular beams, one of them RPBE), the mean absolute error was 0.41 eV (46% of the mean size) in rev-vdW-DF2, 0.50 (55%) in r²SCAN+rVV10, 0.35 (39%) in optB88-vdW and 0.16 (18%) in RPBE. On average rev-vdW-DF2 put the 7 from the gas 0.56 eV (77%) too low, the 5 splittings on the surface 0.29 eV (31%) too low and the 3 recombinations 0.28 eV (22%) too high. In rev-vdW-DF2, 29 differences between them of over 0.2 eV (0.87 on average) were 58% off, and 86% had the right sign. So rev-vdW-DF2 missed our pass mark (0.2 eV and 25%, with differences under 50% off and 85% right in sign). RPBE met it. Trends between faces are barely tested. No measured case had a halogen, a precursor or a large ligand, or was on Mo or a silicide.", "A random 162 steps were searched again on PET-MAD alone, about three times as hard and from another seed. In rev-vdW-DF2 its top was over 0.1 eV lower (about 14% of a typical barrier) in 24, and that much higher in 11. Only 10 of the lower ones were converged saddles that lead to the products, and those were at most 0.5 eV lower.", "As a test of the program alone, VASP made r²SCAN+rVV10 single points on the same structures for 1099 steps of smaller fragments without spin. Its barriers differed from our DFT code's by a mean 0.004 eV (0.6% of their mean size), and by at most 0.03."], "outcome": "The top is a saddle that was converged on DFT's forces, with a negative curvature along its mode. DFT relaxations from its two sides gave the structures before and after it. Those could stop at 0.05 eV/Å, so either may be a shelf and no true minimum.", "top_above_the_reactants_eV": {"rev-vdW-DF2": 0.18, "r²SCAN+rVV10": 0.17, "optB88-vdW": 0.18, "RPBE": 0.2, "range": "0.03 eV, 16% of their mean size (0.01 eV without RPBE)"}, "reaction_energy_eV": {"rev-vdW-DF2": -0.42, "r²SCAN+rVV10": -0.53, "optB88-vdW": -0.46, "RPBE": -0.43, "range": "0.11 eV, 24% of their mean size (0.11 eV without RPBE)", "signs": "agree"}, "rates": {"about": "By transition-state theory, at kT/h over the highest in free energy of the top and the two sides, with no tunnelling, diffusion or count of equivalent paths. Where two fragments meet, a constant is per site, and is to be multiplied by both coverages. The adsorbate's atoms vibrate harmonically on a rigid slab, with imaginary modes and those under 50 cm⁻¹ raised to that, which understates the entropy of what is loosely bound.", "°C": [200, 300, 400], "forward": {"rev-vdW-DF2_zero_point_change_to_the_top_eV": -0.07, "rev-vdW-DF2_prefactor_over_the_top_at_300_°C_per_s": "1.5e+13", "log10_rate_constant_per_s": {"rev-vdW-DF2": [11.9, 12.2, 12.4], "r²SCAN+rVV10": [12.1, 12.3, 12.5], "optB88-vdW": [11.9, 12.2, 12.4], "RPBE": [11.8, 12.1, 12.3], "range": [0.3, 0.2, 0.2], "range_without_RPBE": [0.2, 0.1, 0.1]}}, "backward": {"rev-vdW-DF2_zero_point_change_to_the_top_eV": -0.06, "rev-vdW-DF2_prefactor_over_the_top_at_300_°C_per_s": "1.2e+13", "log10_rate_constant_per_s": {"rev-vdW-DF2": [7.2, 8.3, 9.1], "r²SCAN+rVV10": [6.2, 7.5, 8.3], "optB88-vdW": [6.8, 8.0, 8.8], "RPBE": [6.9, 8.0, 8.8], "range": [1.0, 0.8, 0.8], "range_without_RPBE": [1.0, 0.8, 0.8]}}}, "in_rev-vdW-DF2": {"apart": {"SiH2N(CH3)2*": "N to 1 Si; Si to 2 Ni and 1 Si; H to 1 Ni", "SiHN(CH3)2*": "N to 1 Si; Si to 1 Ni and 2 Si", "H*": "H to 1 Si"}, "along_the_path": {"before": {"eV_against_the_top_on_the_structures_mesh": -0.16, "parting_Si10–H11_Å": 1.68, "bonded": "N to 1 Si; Si to 1 Ni and 2 Si; H to 1 Ni"}, "top": {"eV_against_the_top_on_the_structures_mesh": 0.0, "parting_Si10–H11_Å": 2.54, "bonded": "N to 1 Si; Si to 1 Ni and 2 Si; H to 1 Ni"}, "after": {"eV_against_the_top_on_the_structures_mesh": -0.04, "parting_Si10–H11_Å": 2.98, "bonded": "N to 1 Si; Si to 1 Ni and 2 Si; H to 1 Ni and 1 Si"}}, "at_the_top": {"bonds_to_the_slab_Å": {"N5–Si(s)": [1.95], "Si10–Ni(s)": [2.25], "Si10–Si(s)": [2.37, 2.65], "H11–Ni(s)": [1.5]}, "own_bonds_Å": {"C1–N5": 1.49, "N5–C6": 1.48, "N5–Si10": 1.93, "Si10–H12": 1.51}, "bader_charge_e": -0.27, "bader_charges_e": {"C1": 0.27, "N5": -1.49, "C6": 0.27, "Si10": 1.31}, "work_function_eV": {"clean": 5.01, "with_it": 4.17}, "d_band_centre_of_the_bonded_atoms_when_clean_eV": -1.77, "largest_move_of_a_slab_atom_Å": 0.19, "wavenumbers_cm-1": "253i 119 127 178 208 217 232 258 288 302 339 363 442 512 581 719 878 998 1072 1095 1141 1194 1375 1403 1414 1422 1439 1442 1807 2051 2882 2933 2957 2995 3004 3039", "structure_Å": "C1 0.00 0.00 2.87; H2 -0.19 0.44 3.86; H3 1.03 0.22 2.56; H4 -0.13 -1.09 2.91; N5 -0.97 0.58 1.89; C6 -2.33 0.29 2.40; H7 -3.09 0.62 1.67; H8 -2.46 -0.79 2.58; H9 -2.49 0.84 3.34; Si10 -0.61 2.43 1.51; H11 1.83 1.77 1.31; H12 -0.44 2.95 2.92; Si(s) -0.39 0.22 0.06; Si(s) -2.44 3.03 0.13; Ni(s) 1.06 2.04 0.05"}}, "run_times": ["a search for a fragment's poses with the learned potential PET-MAD (92 atoms): 897 s on 16 vCPUs (Intel Xeon).", "a search for a step's saddles with the learned potential PET-MAD (92 atoms): 584 s on 16 vCPUs (AMD EPYC).", "rev-vdW-DF2 search for a saddle and its ends in our DFT code, with the learned potential PET-MAD choosing the steps, 2 runs (92 atoms): 320 to 773 s each on 16 vCPUs (AMD EPYC, Intel Xeon).", "rev-vdW-DF2 relaxation of a slab in our DFT code (80 atoms): 40 s on 16 vCPUs (Intel Xeon).", "rev-vdW-DF2 single point on a slab in our DFT code, with a search for lower electronic states, 3 runs (80 to 92 atoms): 25 to 301 s each on 16 vCPUs (AMD EPYC, Intel Xeon).", "r²SCAN+rVV10 single point on a slab in our DFT code, with a search for lower electronic states, 2 runs (80 to 92 atoms): 182 to 243 s each on 16 vCPUs (Intel Xeon).", "optB88-vdW single point on a slab in our DFT code, with a search for lower electronic states, 2 runs (80 to 92 atoms): 48 to 93 s each on 16 vCPUs (Intel Xeon).", "RPBE single point on a slab in our DFT code, with a search for lower electronic states, 2 runs (80 to 92 atoms): 28 to 45 s each on 16 vCPUs (AMD EPYC).", "searches for saddles and their ends with a learned potential, and not DFT (92 atoms): 19 s on one shared H100.", "rev-vdW-DF2 force constants of an adsorbate by finite differences in our DFT code, 2 runs (92 atoms): 580 to 912 s each on 16 vCPUs (Intel Xeon)."]}